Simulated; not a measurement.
{"formula": "BaFe(CO3)2", "space_group": "P-1", "property": "band gap and magnetic moments under pressure", "method": {"name": "r²SCAN+U (U = 2.5 eV on Fe), from cells of slightly less and more volume with the shape and atoms relaxed, at 0 K", "program": "dft", "known_error": "In our tests of r²SCAN on nine mostly stiff crystals without moments, the gap's dE/d ln V was on average 1.0 eV from the measured one and its dE/dP 7 meV per GPa, though a soft crystal's error per GPa can be many times that, and those tests say nothing of a magnet's slopes."}, "notes": ["The remaining notes are on the crystal's structure and ground state.", "The crystal's structure is within 0.1 Å of space group R-3.", "In our tests on oxides, the gap in r²SCAN with a U missed measured ones by 0.5 eV on average, and was about as often too wide as too narrow.", "r²SCAN+U can choose the wrong magnetic order, or give one to a crystal that really has none.", "With a U, an order of the d orbitals can distort a crystal far more than it really does."], "caution": "Some of these results are doubtful; see the notes after them.", "values": {"gap_slope_with_pressure_meV_per_GPa": -39.2, "gap_slope_with_log_volume_eV": 2.51, "least_direct_gap_slope_with_log_volume_eV": null, "log_moment_slope_with_log_volume": 0.02, "hydrostatic_bulk_modulus_GPa": 63.9}, "structure": {"cell": {"a": 5.059, "b": 5.082, "c": 6.343, "alpha": 67.06, "beta": 66.76, "gamma": 60.27}, "sites": [["Ba", "1a", 0, 0, 0], ["Fe", "1h", 0.5, 0.5, 0.5], ["C", "2i", 0.2423, 0.244, 0.2795], ["O", "2i", 0.0418, 0.5645, 0.7279], ["O", "2i", 0.3447, 0.961, 0.2707], ["O", "2i", 0.4347, 0.3444, 0.2753]], "relaxed_in": "r²SCAN+U (U = 2.5 eV on Fe)", "starting_structure": "a calculated one from the Open Quantum Materials Database"}, "ground_state": {"method": "r²SCAN+U", "program": "dft", "energy_above_hull_meV_per_atom": 20, "band_gap_eV": 3.24, "magnetic_order": "antiferromagnetic"}, "notes_on_the_results": {"notes": ["With 2% less and more volume (steps of 0.02 in ln V), and the shape and atoms relaxed, in the same magnetic order, the pressure changes by +1.34 and −1.22 GPa, which is a bulk modulus of 63.9 GPa. Each 1% of volume changes a by 0.06%, b by 0.06% and c by 0.69%, and the angles too.", "The r²SCAN+U gap changes by −54 meV when squeezed and by +47 meV when stretched, so dE/d ln V is 2.51 eV and dE/dP is −39.2 meV per GPa.", "The least direct gap changes by −53 meV when squeezed and by +29 meV when stretched. Those make no single slope. The squeezed side alone gives a dE/d ln V of 2.63 eV and the stretched side 1.44, and neither counts as a result.", "The integral of the spin density's size, which is 0.40 μB per atom, changes by −0.04% when squeezed and by +0.04% when stretched, so d ln m/d ln V is 0.02.", "The remaining notes are on the crystal's structure and ground state.", "The crystal's relaxation began in space group R-3m with 10 atoms in the primitive cell, and didn't keep that symmetry."]}, "run_times": {"this_property": ["r²SCAN+U relaxation in a fixed cell, 11 runs (20 atoms, 160 k-points, spin-polarised): from 31 s (1 step) to 2.7 min (7 steps) on 16 vCPUs (AMD EPYC), summing to 14 min.", "r²SCAN+U single point with band energies, 3 runs (20 atoms, 160 k-points, bands at 83 k-points, spin-polarised): 37 to 60 s each on 16 vCPUs (AMD EPYC), summing to 2.2 min.", "Together these used 4.2 vCPU-hours."]}}